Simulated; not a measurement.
{"formula": "Sr2MgSi2O7", "space_group": "P-42_1m", "property": "the band gap in the modified Becke–Johnson potential, a semilocal stand-in for a hybrid", "method": {"name": "the mBJ potential, starting from the crystal as relaxed in r²SCAN", "program": "VASP 6.6.1", "run_in": "mBJ", "in_general": "Tran and Blaha's potential (2009) is made for gaps. It is self-consistent on the ground state's structure and magnetic order, without spin–orbit coupling. In our tests against measured gaps, it erred by 0.2 eV without bias for 29 common s–p semiconductors, where r²SCAN was 0.55 too low. mBJ averaged 0.7 too low for wide-gap insulators, 0.4 for empty d shells and 1.3 for copper(I). Open d shells can be far off. VASP gives the potential and its levels, and our own scripts find the band edges.", "caveats": ["The authors of mBJ fitted its two parameters to the measured band gaps of 23 solids, and this crystal may have been among them."]}, "values": {"band_gap_in_mBJ_in_eV": 7.14, "excess_of_the_least_direct_gap_over_the_band_gap_in_mBJ_in_eV": 0.27}, "structure": {"cell": {"a": 8.013, "c": 5.163}, "sites": [["Sr", "4e", 0.1653, 0.6653, 0.492], ["Mg", "2a", 0, 0, 0], ["Si", "4e", 0.3613, 0.8613, 0.0561], ["O", "2c", 0, 0.5, 0.8369], ["O", "4e", 0.3601, 0.8601, 0.7454], ["O", "8f", 0.0794, 0.1899, 0.8019]], "relaxed_in": "r²SCAN", "starting_structure": "a measured one from the Crystallography Open Database"}, "notes_on_the_results": {"notes": ["Band gap in mBJ, by VASP, on the structure that r²SCAN gave: 7.14 eV, indirect, from Z to Γ. The least direct gap is 7.41 eV, at Γ.", "The potential's strength c, which follows from the cell's mean of |∇ρ|/ρ, is 1.43. Becke and Johnson's own potential has c = 1.", "Band gap in r²SCAN itself, by our DFT code in the ground state: 5.26 eV, indirect, from Z to Γ."]}, "run_times": {"this_calculation": ["VASP, mBJ ground state and band-edge search (24 atoms, 24 k-points): 4.5 min on 16 vCPUs (Intel Xeon)."]}}